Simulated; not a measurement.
{"formula": "C18H18Cl2F4N2Pd", "space_group": "P-1", "property": "relaxed structure and formation energy", "method": {"name": "r²SCAN+rVV10", "program": "dft", "known_error": "On molecular and organic crystals with hydrogen in our tests, none with a Hubbard U, it put 14 formation energies 0.1 eV per atom below their measured enthalpies, and made volumes 5% too small, on average. Its competing phases and elements may have used any of our builds. Put on one zero, their energies agreed within 0.13 meV per atom in nine of ten, but about one magnetic run in fifty ended in another state."}, "notes": ["The hull is built from a list of measured and predicted phases of these elements, in the same method. Most of those were relaxed by a learned potential and then loosely by DFT, which in a few left the potential's cell as it was.", "In our tests the cohesive energies of 22 transition metals missed by 0.4 eV per atom on average, and a compound carries its elements' errors in proportion.", "The formation energy leaves out zero-point energy, which matters with so much hydrogen.", "The cohesive energy is relative to free atoms, and not to free molecules.", "An organic compound can lie far above the hull and still keep, since its bonds change only over high barriers.", "The groups are judged by their atoms' distances, and leave out bonds to metals.", "A label such as H1 counts that element's sites, in the structure's order.", "The formation energy is relative to N₂ molecules, H₂ molecules, fcc Pd (ferromagnetic in r²SCAN+rVV10, unlike the real metal; the moments lower that metal by about 10 meV per Pd atom), graphite, Cl₂ molecules and F₂ molecules.", "Our list of phases has no other structure of this formula, so none was compared.", "In a crystal of molecules, the gap in r²SCAN+rVV10 was typically 35 to 45% narrower than by G₀W₀ in our tests."], "caution": "Some of these results are doubtful; see the notes after them.", "structure": {"cell": {"a": 7.346, "b": 8.002, "c": 9.126, "alpha": 114.24, "beta": 104.17, "gamma": 95.25}, "sites": [["N", "2i", 0.1862, 0.8327, 0.0194], ["H", "2i", 0.1015, 0.4563, 0.8864], ["H", "2i", 0.1121, 0.0138, 0.2917], ["H", "2i", 0.2435, 0.8986, 0.3985], ["H", "2i", 0.2308, 0.3595, 0.4255], ["H", "2i", 0.3046, 0.9246, 0.8047], ["H", "2i", 0.3652, 0.092, 0.3892], ["H", "2i", 0.3773, 0.6114, 0.1926], ["H", "2i", 0.493, 0.6882, 0.0743], ["H", "2i", 0.449, 0.1772, 0.7026], ["Pd", "1a", 0, 0, 0], ["C", "2i", 0.1495, 0.5122, 0.8092], ["C", "2i", 0.1612, 0.3925, 0.6529], ["C", "2i", 0.2025, 0.7047, 0.8627], ["C", "2i", 0.2465, 0.9686, 0.3186], ["C", "2i", 0.2248, 0.4536, 0.549], ["C", "2i", 0.2832, 0.8418, 0.1617], ["C", "2i", 0.2639, 0.7747, 0.7621], ["C", "2i", 0.2755, 0.646, 0.6095], ["C", "2i", 0.4352, 0.7344, 0.1801], ["Cl", "2i", 0.2539, 0.2513, 0.0941], ["F", "2i", 0.1059, 0.2063, 0.599], ["F", "2i", 0.3392, 0.7107, 0.5117]], "relaxed_in": "r²SCAN+rVV10", "before_relaxation": {"source": "a measured one from the Crystallography Open Database", "space_group": "P-1", "cell": {"a": 7.765, "b": 7.925, "c": 9.398, "alpha": 113.73, "beta": 105.46, "gamma": 92.25}, "sites": [["N", "2i", 0.188, 0.8349, 0.019], ["H", "2i", 0.0983, 0.4733, 0.8536], ["H", "2i", 0.1311, 0.0011, 0.279], ["H", "2i", 0.2123, 0.8684, 0.3564], ["H", "2i", 0.2537, 0.4101, 0.4619], ["H", "2i", 0.3272, 0.9216, 0.8303], ["H", "2i", 0.337, 0.0438, 0.3794], ["H", "2i", 0.3849, 0.6108, 0.1752], ["H", "2i", 0.4707, 0.6874, 0.0751], ["H", "2i", 0.473, 0.2043, 0.734], ["Pd", "1a", 0, 0, 0], ["C", "2i", 0.1499, 0.5256, 0.7989], ["C", "2i", 0.1671, 0.4169, 0.6483], ["C", "2i", 0.2116, 0.7144, 0.8656], ["C", "2i", 0.2361, 0.9465, 0.3056], ["C", "2i", 0.2432, 0.4865, 0.5635], ["C", "2i", 0.2795, 0.832, 0.1535], ["C", "2i", 0.2877, 0.7935, 0.7857], ["C", "2i", 0.3028, 0.6742, 0.6366], ["C", "2i", 0.4288, 0.7217, 0.1688], ["Cl", "2i", 0.2237, 0.2474, 0.0797], ["F", "2i", 0.1069, 0.2314, 0.5815], ["F", "2i", 0.3812, 0.7485, 0.558]]}}, "values": {"formation_energy_eV_per_atom": -0.298, "energy_above_hull_meV_per_atom": 235, "cohesive_energy_eV_per_atom": 4.77, "band_gap_eV": 2.61, "gap_is_direct": true, "least_direct_gap_eV": 2.61, "density_g_per_cm3": 1.85, "volume_Å3_per_atom": 10.29, "magnetic_order": "none", "covalent_groups_of_non_metals_per_formula_unit": {"C9H9F2N": 2}, "dimensions_of_bonding": 0, "is_polar": false, "nearest_neighbours_Å": {"H–C": 1.08, "N–C": 1.29, "C–F": 1.35, "N–Pd": 2.03, "Pd–Cl": 2.32}, "neighbours": {"N": "2 C at 1.29 and 1.42 Å (122° apart) and 1 Pd at 2.03 Å", "H1, H2, H3, H4, H5, H6, H7, H8 and H9": "1 C at 1.08 to 1.10 Å", "Pd": "2 N at 2.03 Å (180° apart) and 2 Cl at 2.32 Å [PdN₂Cl₂ square]", "C1, C5 and C7": "1 H at 1.08 Å and 2 C at 1.38 to 1.39 Å (C–C–C 116 to 118°)", "C2 and C8": "1 F at 1.35 Å and 2 C at 1.38 Å", "C3 and C6": "2 C at 1.39 to 1.49 Å and 1 N at 1.29 to 1.42 Å", "C4 and C9": "3 H at 1.09 to 1.10 Å and 1 C at 1.48 to 1.49 Å", "Cl": "1 Pd at 2.32 Å", "F1 and F2": "1 C at 1.35 Å"}, "lowest_mixture_of_other_formulas": [{"formula": "C", "share_of_atoms": 0.361}, {"formula": "NH4(HF)3F", "space_group": "R3c", "share_of_atoms": 0.267, "formation_energy_eV_per_atom": -1.365, "structure_is_from": "the Materials Project"}, {"formula": "CH4", "space_group": "I-43m", "share_of_atoms": 0.194, "formation_energy_eV_per_atom": -0.258, "structure_is_from": "the Materials Project"}, {"formula": "(NH4)2PdCl4", "space_group": "P422", "share_of_atoms": 0.167, "formation_energy_eV_per_atom": -0.715, "structure_is_from": "our own calculations"}, {"formula": "Pd", "share_of_atoms": 0.011}], "energy_above_that_mixture_meV_per_atom": 235}, "measured": ["Measured at 291 K: a = 7.765 Å, b = 7.925 Å, c = 9.398 Å, α = 113.73°, β = 105.46° and γ = 92.25° (Acta Crystallographica E, 2006; COD 2207844). The relaxed volume is 8.0% smaller. In the measured cell, the relaxed fractional coordinates put the farthest atom 0.44 Å from its measured place.", "Measured: volume 11.18 Å³/atom (291 K, diffraction)."], "notes_on_the_results": {"notes": ["DFT reaches this structure both by itself and after a learned potential has taken the relaxation's first steps. No distortion of lower symmetry was looked for, except any that an order of spins or orbitals brings, so the crystal may be unstable against one.", "The crystal's relaxation moved far from the starting structure.", "Its volume ends 8% smaller than in the measured structure from which it began. The calculation leaves out thermal and zero-point expansion.", "The strongest bonds, judged by their lengths, form separate PdC₁₈N₂H₁₈Cl₂F₄ groups, and the shortest contact between those is H–F at 2.22 Å. Between atoms other than H it is C–F at 2.98 Å.", "No moments survive from a start with parallel spins.", "The band gap is direct, at the zone-boundary point k = (0, 0, 0.5). The valence bands are as high at the zone-boundary point k = (0.5, −0.5, 0), to within 0.01 eV. Here k is in the reciprocal axes of the conventional cell."]}, "run_times": {"relaxation_and_ground_state": ["The learned potential PET-MAD, first guess at the structure, which DFT may not use (45 atoms): 19 s on 4 vCPUs (Intel Xeon).", "r²SCAN+rVV10 single point, 2 runs (45 atoms, 3×3×3 k-mesh, spin-polarised): 25 to 36 s each on 16 vCPUs (Intel Xeon).", "r²SCAN+rVV10 relaxation, 5 runs (45 atoms): from 19 s (3×3×3 k-mesh, 2 steps) to 44 s (96 k-points, 2 steps) on 16 vCPUs, summing to 2.6 min.", "r²SCAN+rVV10 single point with band energies, 2 runs (45 atoms, 3×3×3 k-mesh): 23 s (bands at 29 k-points) and 43 s (bands at 93 k-points) on 16 vCPUs (Intel Xeon).", "Together these used 77 vCPU-minutes."]}}